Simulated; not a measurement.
{"fragment": "Si2", "formula": "Si2", "face": "δ-Ni₂Si(100)", "about": "Part of a survey of atoms and small clusters of C, B, Si and P, some with N or O, which a precursor or co-reactant might leave in the thermal atomic layer deposition of Ni2Si on itself. The slab was cut from the crystal at rev-vdW-DF2's lattice (a = 5.016, b = 3.715, c = 7.040 Å), and is 6.9 Å thick, with its lowest 44% of atoms held and Ni outermost. In rev-vdW-DF2 it had the lowest surface energy, by only 1 to 3%, of 57 endings of 9 low-index faces that aren't polar, each in its smallest cell, at chemical potentials midway between those of the film's equilibria with its two neighbouring solids. In rev-vdW-DF2's tests of this slab with Cl, CO and an adatom, a finer k-mesh than the energies' moved an energy of adsorption by up to 0.007 eV (0.5%), a wider cell (where the site was the same) by 0.009 eV (0.7%), and more held layers by 0.07 eV (5.0%), where the percentages are of those energies' mean size. The film is taken to be this form of the crystal, though it may grow in another, or be amorphous.", "method": "Plane-wave PAW DFT. rev-vdW-DF2 made the structures and vibrations, from starts that learned potentials proposed, and r²SCAN+rVV10, optB88-vdW and RPBE are single points on those structures. optB88-vdW is close kin to rev-vdW-DF2, so their agreement shows little, and RPBE has no dispersion, so it binds large fragments too weakly. A star marks what is adsorbed. Each fragment is alone in its cell on a clean face, where a film that grows is crowded and rough. Energies are electronic, with no zero-point energy unless they say so. The slab is Ni48Si24, with its lowest 32 atoms held, in a cell of 1.05 nm² by 20 Å, with a dipole correction. Its k-mesh is 2×2 shifted for structures and 3×3 for energies, which are extrapolated from a Gaussian smearing of 0.2 eV. Each energy had a search for lower electronic states. rev-vdW-DF2's also tested for a magnet, and the other methods have spin only where it found one. Free molecules and solids were relaxed in rev-vdW-DF2 too, in cells and meshes of their own, and each method has one cutoff for them and the slab. Atoms count as bonded within 1.22 times the sum of their covalent radii plus 0.1 Å, and hollows of different stacking aren't told apart. Wavenumbers are with the slab held still, so by the reduced mass the stretch of a bond to one of its atoms is too low, by up to about half where that atom is much the lighter.", "search": "The learned potential PET-MAD relaxed 40 starts, which were made by docking it at random sites. It then tried 16 changes to the lowest. Another learned potential relaxed 48 more starts. DFT relaxed 2 of the proposed structures.", "known_errors": ["Against 9 binding energies of H, O and small molecules on Ru, Rh and Ir, derived from measurements, the mean absolute error was 0.33 eV (29% of the mean size) in rev-vdW-DF2, 0.49 (43%) in r²SCAN+rVV10, 0.33 (29%) in optB88-vdW and 0.29 (25%) in RPBE. In rev-vdW-DF2, all of them were too strong. RPBE's error is mostly that of NH₃ and two alkanes, which it binds too weakly or not at all. In rev-vdW-DF2, 7 differences between them of over 0.2 eV (0.61 on average) were 25% off, and 100% had the right sign. So rev-vdW-DF2 missed our pass mark (0.2 eV and 25%, with differences under 50% off and 85% right in sign). Trends between faces are barely tested. No measured case had a halogen, a precursor or a large ligand, or was on Mo or a compound.", "No measured case had B, Si, P, a bare cluster or a C–C scission, and the error in an energy of formation grows with each atom.", "A random 75 early fragments were searched again, about three times as hard and from another seed. In rev-vdW-DF2 that found a state over 0.1 eV lower (3% of a mean formation energy) in 6 of them, by at most 0.8 eV. The larger ones among them had had about 50 to 65 starts on PET-MAD, where later ones have 112."], "first_starts_that_became_something_else_on_PET-MAD": {"2 Si*": 1}, "formation_energy_eV": {"reaction": "2 SiH4(g) → Si2* + 4 H2(g)", "rev-vdW-DF2": -1.46, "r²SCAN+rVV10": -1.53, "optB88-vdW": -1.07, "RPBE": -0.98, "range": "0.55 eV, 44% of their mean size (0.46 eV without RPBE)", "signs": "agree"}, "formation_energy_per_atom_eV": {"rev-vdW-DF2": -0.73, "r²SCAN+rVV10": -0.77, "optB88-vdW": -0.54, "RPBE": -0.49}, "in_rev-vdW-DF2": {"bonded": "Si to 3 Ni and 3 Si (×2)", "bonds_to_the_slab_Å": {"Si1–Ni(s)": [2.32, 2.32, 2.47], "Si1–Si(s)": [2.6, 2.62, 2.62], "Si2–Ni(s)": [2.32, 2.32, 2.46], "Si2–Si(s)": [2.81, 2.81, 2.88]}, "own_bonds_Å": {"Si1–Si2": 2.5}, "bader_charge_e": 0.43, "bader_charges_e": {"Si1": 0.17, "Si2": 0.27}, "work_function_eV": {"clean": 4.95, "with_it": 5.02}, "d_band_centre_of_the_bonded_atoms_when_clean_eV": -1.58, "largest_move_of_a_slab_atom_Å": 0.14, "wavenumbers_cm-1": "146 211 225 238 262 316", "poses_and_their_eV_above_it_on_the_structures_mesh": [["Si to 3 Ni and 3 Si (×2)", 0.0], ["Si to 4 Ni and 1 Si; Si to 4 Ni and 2 Si", 0.14]], "structure_Å": "Si1 0.00 0.00 0.53; Si2 1.68 1.77 1.03; Ni(s) 0.07 0.07 -1.94; Si(s) -1.63 -1.73 -0.53; Si(s) -0.49 2.27 -0.68; Si(s) 2.30 -0.37 -0.67; Ni(s) -1.99 0.53 -0.56; Ni(s) 0.64 -1.96 -0.56; Ni(s) 1.74 1.83 -1.42; Si(s) 3.28 3.46 -0.67; Ni(s) 1.08 3.78 0.04; Ni(s) 3.72 1.27 0.04"}, "run_times": ["a search for a fragment's poses with the learned potential PET-MAD (74 atoms): 211 s on 16 vCPUs (Intel Xeon).", "relaxations with a learned potential, and not DFT (74 atoms): 5 s on one shared H100.", "rev-vdW-DF2 relaxation of a slab, 3 runs (72 to 74 atoms): 23 to 63 s each on 16 vCPUs (AMD EPYC, Intel Xeon).", "rev-vdW-DF2 single point on a slab, with a search for lower electronic states, 3 runs (72 to 74 atoms): 23 to 494 s each on 16 vCPUs (AMD EPYC, Intel Xeon).", "r²SCAN+rVV10 single point on a slab, with a search for lower electronic states, 2 runs (72 to 74 atoms): 119 to 619 s each on 16 vCPUs (AMD EPYC, Intel Xeon).", "optB88-vdW single point on a slab, with a search for lower electronic states, 2 runs (72 to 74 atoms): 31 to 98 s each on 16 vCPUs (AMD EPYC, Intel Xeon).", "RPBE single point on a slab, with a search for lower electronic states, 2 runs (72 to 74 atoms): 26 to 31 s each on 16 vCPUs (AMD EPYC).", "rev-vdW-DF2 force constants of an adsorbate by finite differences in the DFT code (74 atoms): 174 s on 16 vCPUs (AMD EPYC)."]}